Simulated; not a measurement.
{"formula": "Ba2LaTaO6", "space_group": "C2/m", "property": "spin–orbit splittings at the band edges", "method": {"name": "r²SCAN with spin–orbit coupling", "program": "dft", "known_error": "In our tests on 11 semiconductors with no atom heavier than tellurium, r²SCAN's split-off energies were typically 5% under the measured ones (in Carrier and Wei, arXiv:cond-mat/0403409), while its gaps are usually too narrow, and its spin splittings have had only one test against measurement (Sakano et al., arXiv:1205.3005)."}, "notes": ["The bands, and so the gap, were made self-consistent with spin–orbit coupling, with no atom moved.", "The crystal has an inversion, which with time reversal keeps every level twofold, so no band's spins are split.", "Coordinates of k are in the reciprocal axes of the conventional cell.", "The remaining notes are on the crystal's structure and ground state.", "In a wide-gap oxide of Ti, V, Nb, Ta, Mo or W, the gap in r²SCAN is typically 0 to 15% below the measured edge of absorption, by our tests."], "structure": {"cell": {"a": 10.533, "b": 6.095, "c": 6.169, "beta": 125.15}, "sites": [["Ba", "4i", 0.2479, 0, 0.7412], ["La", "2a", 0, 0, 0], ["Ta", "2d", 0, 0.5, 0.5], ["O", "4i", 0.2738, 0, 0.2024], ["O", "8j", 0.0394, 0.269, 0.3145]], "relaxed_in": "r²SCAN", "starting_structure": "a calculated one from the Materials Project"}, "values": {"r²SCAN_gap_without_the_coupling_eV": 4.13, "r²SCAN_gap_with_the_coupling_eV": 4.11, "valence_top_at": "near k = (0.69, 0.33, −0.6)", "conduction_bottom_at": "zone-boundary point k = (1, 0, 0)", "valence_spin_splitting_meV": 0, "valence_spin_splitting_coefficient_α_eV_Å": 0, "conduction_spin_splitting_meV": 0, "conduction_spin_splitting_coefficient_α_eV_Å": 0}, "ground_state": {"method": "r²SCAN", "program": "dft", "energy_above_hull_meV_per_atom": 0, "magnetic_order": "none"}, "notes_on_the_results": {"notes": ["Without the coupling, neither edge is a threefold level that lies clear of the other bands, so no split-off energy is given."]}, "run_times": {"this_property": ["r²SCAN+SOC single point with band energies (10 atoms, 60 k-points, with a search for the band edges): 2.8 min on 16 vCPUs (Intel Xeon)."]}}